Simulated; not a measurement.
{"subject": "InAlP₂ with Zn on 12.5% of the In sites (1.4×10²¹ cm⁻³)", "series": ["Dopants on 12.5% of the In sites of InAlP₂ (1.4×10²¹ cm⁻³)", "Zn on In in InAlP₂"], "host": {"name": "InAlP₂", "space_group": "P-4m2", "conventional_vectors_ang": {"a": [0.0, -4.016, 0.0], "b": [4.016, 0.0, 0.0], "c": [0.0, 0.0, 5.694]}, "about": "Its lattice was relaxed beforehand in our DFT code, with r²SCAN. It's an ordered model of an alloy whose real crystals are usually disordered.", "conduction_edge_at": "M", "valence_edge_at": "Γ"}, "cell": {"about": "One neutral dopant in a periodic cell with the undoped lattice, so the dopants form an ordered array, all of them substitutional, with no pairs, clusters or compensating defects. It doesn't show whether so much can be dissolved, or how much of it would be active in a real sample. In particular, one neutral dopant can't form a negative DX centre by taking another's electron.", "formula": "In7Al8P16Zn", "nearest_dopants_apart_ang": 9.8, "vectors_ang": [[0.0, 8.033, 5.694], [8.033, 0.0, -5.694], [0.0, 8.033, -5.694]]}, "structure": {"method": "r²SCAN in VASP 6.6.1 (our patched build), on a k-mesh of 3×3×3, through Γ, with our own optimiser. PBEsol first relaxed 6 starts with no symmetry in a cell of 64 atoms: the dopant on its site, with its neighbours moved out or in, with a bond broken in either of two ways, and shaken. r²SCAN then relaxed the lowest few there, each with the symmetry that it nearly had, and the best once more with no symmetry and a bond stretched. The lowest, and up to three others that might be lower at this concentration, were then relaxed in this cell. A form with less symmetry is taken only if it's lower by about 0.03 eV. In r²SCAN, a dopant whose valence differs from the replaced atom's began with a moment, and unless one is given lost it, or was lower without it. A hybrid's own relaxation, which wasn't run, might trap a carrier that this leaves free.", "site": "In site, beside 4 P", "point_group": "-42m", "keeps_the_site's_symmetry": true, "dopant's_move_ang": 0.0, "bonds_ang": ["P 2.400", "P 2.400", "P 2.400", "P 2.400"], "the_replaced_atom's_bonds_ang": ["P 2.538", "P 2.538", "P 2.538", "P 2.538"], "atoms_near_the_dopant_ang": ["Zn 0.000 0.000 0.000", "P 0.000 1.889 1.481", "P -1.889 0.000 -1.482", "P 1.889 0.000 -1.481", "P 0.000 -1.889 1.481", "In 0.000 3.961 0.017", "In 3.961 0.000 -0.017", "In 0.000 -3.961 0.017", "In -3.961 0.000 -0.017", "Al 1.978 1.996 2.821", "Al -1.996 -1.978 -2.821", "Al 1.996 -1.978 -2.821", "Al -1.996 1.979 -2.821", "Al 1.996 1.979 -2.821", "Al -1.978 -1.996 2.821", "Al 1.978 -1.997 2.821", "Al -1.978 1.997 2.821"]}, "lattice_strain": {"method": "r²SCAN in VASP 6.6.1 (our patched build): the doped cell's stress, less the undoped cell's and corrected for the plane waves' cutoff and the forces left on its atoms, over the host's stiffness. This is the strain that would free the cell, to first order, averaged over the dopant's orientations. It includes the free carriers' own effect. The bands below are at the undoped lattice, and the gap's further change is the undoped host's under this strain, in r²SCAN.", "known_error": "Against measured lattices, for 17 dopants in Si, Ge, diamond, GaAs, GaSb and two oxides, the median error in the strain over the dopants' density was 0.25 Å³, or 9%, with every sign right, which passed our check. In those oxides, Nb's in SrTiO₃ was 1% too large, and Sn's in In₂O₃ 37% too small. It has no layered host.", "mean_linear_strain_percent": -0.501, "by_axis_percent": {"across c": -0.685, "along c": -0.134}, "linear_strain_over_the_dopants'_density_ang3": -3.68, "gap's_further_change_eV": -0.045}, "bands": {"method": "Each method is a self-consistent run in VASP 6.6.1 (our patched build) on the structure above, with a Gaussian smearing of 0.08 eV and no spin–orbit coupling. Our own script unfolds its orbitals by projecting them on the host's Bloch states. A doped cell's band edge is where most of the weight of the host's edge state has gone, so the dopant's own states may lie in the gap beyond it. Where the dopant splits degenerate states, an edge or valley is the mean of those that fold onto one k-point of the cell. Changes are from the same cell with no dopant, and an edge's own shift is against the mean potential at the cores of the host's atoms beyond the dopant's neighbours. A share on an atom is that of the weight within all the atoms' spheres. Carriers count as free where over half of their orbital (or 35%, if that gives a whole number of them) lies on the host's few states nearest the edge, or nearly all on its nearest dozen, and the edge itself holds some. Two filled orbitals that share one such state evenly count as one. The plane waves reach 430 eV, with the PAW files Al_GW, In_d_GW, P_GW and Zn_GW. The undoped host's Fermi surface for that many carriers comes from fine k-meshes of its primitive cell, in the same method, at 0 K, and gives the rigid bands' values. The unfolded band's shift and slope at 4 pairs of k-points then give the values with the dopant, and those with the same carriers in a uniform background in its place. Those points lie away from the array's Bragg planes, on HSE06's surface for the nearest of 0.5, 1, 2 or 3 carriers in the cell. An ordered array also slows an orbital just by mixing in the host's states that it folds nearby, as a random alloy wouldn't. So the slope is divided by that which the same mixture of up to 14 of the nearest would have in the rigid bands. The Fermi level and the edges keep the array's repulsion between those states, except among nearly level ones, whose mean is taken. The optical mass is ne²/ε₀ωp², with ωp unscreened, so a measured plasma edge lies lower by about √ε∞. It has no enhancement by phonons. None of these functionals has the carriers' dynamical screening, which narrows a real doped crystal's gap, and only the hybrid has part of their exchange. The array folds host states near the valence edge onto each other, and the dopant's self-consistent potential mixes them. The scattering potential is the root-mean-square matrix element between those that first become nearly level, about 0.21 eV from the edge and 0.78 Å⁻¹ apart, times the cell's volume. Where a second band is nearly level at the same wavevector, the mean includes the element with it too, which may be zero by symmetry. In the Born approximation the rate of scattering between them goes as its square. It isn't a mobility, and says nothing of scattering between other states. It's left out where the dopant mixes them strongly with further levels.", "known_error": "The masses missed our check against measured plasma energies: for 10 pairs of host and dopant, HSE06's median error was 32%, and the meta-GGAs' 19 to 34%. In HSE06, Mo in In₂O₃ got no mass, and counts as a miss. P in Ge was within 1%, Sn in In₂O₃ about 10% too light, C in GaAs 45% too heavy, and Nb in SrTiO₃ 65% too light. Two labs' masses for Al in ZnO themselves differ by a factor of 1.8. The rise of the absorption edge, or of the Fermi level over the valence edge, missed our check: for 10 donors in oxides and GaN, HSE06's was always above the measured one, by a median of 0.24 eV, or 82%, and the meta-GGAs' by 0.23 to 0.29 eV. It had the right order in 39 of the 41 pairs of one lab's samples that differ by over 0.05 eV. The gap's narrowing by carriers missed our check: for Si in β-Ga₂O₃ and Zn in GaAs, HSE06 gave only about 12% of that inferred from measurements, and the meta-GGAs about 5%. In our tests on F in ZnO and Al in Si, a cutoff of 620 eV with finer grids moved the meta-GGAs' change of gap, Fermi level and mass by at most 1%. For Al in 54 atoms of Si, a finer k-mesh moved HSE06's by 3%, 1% and under 1%. The array's shape matters. For 147 dopants in two shapes of cell, scaled to one concentration, r²SCAN's change of gap differed by a median of 0.012 eV (28% of it), and for one in ten by over 0.04 eV, or more than its own size. Between two shapes of cell, for 120 donors and acceptors in r²SCAN, the dopant's effect on the Fermi level differed by a median of 0.006 eV (2% of its depth), and for one in ten by over 0.04 eV (9%). Its effect on the mass differed by under 4% of the mass for nine in ten.", "HSE06, a screened hybrid": {"k_mesh": "2×2×2, shifted off Γ", "spin": "It was run without spin.", "outcome": "Each dopant gives 1 free hole to the host's valence band, or 1.4×10²¹ cm⁻³.", "undoped_gap_eV": 2.265, "gap_change_eV": -0.033, "conduction_edge": {"shift_eV": 0.105, "weight_kept_percent": 100, "on_the_dopant_percent": 2.7}, "valence_edge": {"shift_eV": 0.138, "weight_kept_percent": 98, "on_the_dopant_percent": 3.1}, "next_valleys": [{"band": "conduction", "at": "0.21 of the way from Γ to Z", "from_the_edge_when_undoped_eV": 0.136, "change_eV": -0.021}, {"band": "conduction", "at": "R", "from_the_edge_when_undoped_eV": 0.327, "change_eV": -0.014}], "free_holes": {"with_the_dopant": {"fermi_level_below_the_valence_edge_eV": 0.301, "fermi_level_below_the_conduction_edge_eV": 2.533, "optical_mass_in_electron_masses": 0.652, "unscreened_plasma_energy_eV": 1.7}, "undoped_in_a_uniform_background": {"gap_change_eV": 0.011, "fermi_level_below_the_valence_edge_eV": 0.317, "optical_mass_in_electron_masses": 0.659, "unscreened_plasma_energy_eV": 1.69}, "undoped_with_rigid_bands": {"fermi_level_below_the_valence_edge_eV": 0.306, "optical_mass_in_electron_masses": 0.662, "optical_mass_by_axis": {"across c": 0.651, "along c": 0.685}, "unscreened_plasma_energy_eV": 1.68, "states_at_the_fermi_level_per_eV_cm3": 9e+21}}, "band_at_the_fermi_surface": {"slope_over_the_undoped_band's": 1.02, "at_each_pair_of_k_points": [1.05, 0.98, 1.03, 1.01], "with_only_the_seven_nearest_put_down_to_the_array": 1.01, "with_the_array's_own_slowing": 0.98, "weight_kept_percent": 91, "on_the_dopant_percent": 4.1, "mostly_in_its_shell": "p", "on_the_replaced_atom_when_undoped_percent": 2.2}, "scattering_potential_for_holes_eV_ang3": 42.0}, "r²SCAN, a meta-GGA": {"k_mesh": "6×6×6, shifted off Γ", "spin": "It was started with a moment, and lost it.", "outcome": "Each dopant gives 1 free hole to the host's valence band, or 1.4×10²¹ cm⁻³.", "undoped_gap_eV": 1.92, "gap_change_eV": 0.001, "conduction_edge": {"shift_eV": 0.118, "weight_kept_percent": 100, "on_the_dopant_percent": 2.7}, "valence_edge": {"shift_eV": 0.117, "weight_kept_percent": 97, "on_the_dopant_percent": 3.8}, "next_valleys": [{"band": "conduction", "at": "0.21 of the way from Γ to Z", "from_the_edge_when_undoped_eV": 0.134, "change_eV": -0.021}, {"band": "conduction", "at": "R", "from_the_edge_when_undoped_eV": 0.267, "change_eV": -0.018}], "free_holes": {"with_the_dopant": {"fermi_level_below_the_valence_edge_eV": 0.276, "fermi_level_below_the_conduction_edge_eV": 2.197, "optical_mass_in_electron_masses": 0.689, "unscreened_plasma_energy_eV": 1.65}, "undoped_in_a_uniform_background": {"gap_change_eV": 0.054, "fermi_level_below_the_valence_edge_eV": 0.293, "optical_mass_in_electron_masses": 0.697, "unscreened_plasma_energy_eV": 1.64}, "undoped_with_rigid_bands": {"fermi_level_below_the_valence_edge_eV": 0.297, "optical_mass_in_electron_masses": 0.688, "optical_mass_by_axis": {"across c": 0.674, "along c": 0.718}, "unscreened_plasma_energy_eV": 1.65, "states_at_the_fermi_level_per_eV_cm3": 9.4e+21}, "rigid_bands'_change_with_spin_orbit_coupling": {"fermi_level's_depth_eV": 0.026, "optical_mass_percent": 4}}, "band_at_the_fermi_surface": {"slope_over_the_undoped_band's": 1.0, "at_each_pair_of_k_points": [0.99, 1.0, 1.01, 0.99], "with_only_the_seven_nearest_put_down_to_the_array": 1.0, "with_the_array's_own_slowing": 0.96, "weight_kept_percent": 89, "on_the_dopant_percent": 5.1, "mostly_in_its_shell": "d", "on_the_replaced_atom_when_undoped_percent": 2.2}, "scattering_potential_for_holes_eV_ang3": 46.0}, "TASK, a meta-GGA made for band gaps": {"k_mesh": "6×6×6, shifted off Γ", "spin": "It was started with a moment, and lost it.", "outcome": "Each dopant gives 1 free hole to the host's valence band, or 1.4×10²¹ cm⁻³.", "undoped_gap_eV": 2.321, "gap_change_eV": 0.015, "conduction_edge": {"shift_eV": 0.147, "weight_kept_percent": 98, "on_the_dopant_percent": 2.4}, "valence_edge": {"shift_eV": 0.132, "weight_kept_percent": 97, "on_the_dopant_percent": 4.1}, "next_valleys": [{"band": "conduction", "at": "0.21 of the way from Γ to Z", "from_the_edge_when_undoped_eV": 0.366, "change_eV": -0.046}, {"band": "conduction", "at": "R", "from_the_edge_when_undoped_eV": 0.37, "change_eV": -0.04}], "free_holes": {"with_the_dopant": {"fermi_level_below_the_valence_edge_eV": 0.284, "fermi_level_below_the_conduction_edge_eV": 2.62, "optical_mass_in_electron_masses": 0.675, "unscreened_plasma_energy_eV": 1.67}, "undoped_in_a_uniform_background": {"gap_change_eV": 0.035, "fermi_level_below_the_valence_edge_eV": 0.303, "optical_mass_in_electron_masses": 0.678, "unscreened_plasma_energy_eV": 1.66}, "undoped_with_rigid_bands": {"fermi_level_below_the_valence_edge_eV": 0.307, "optical_mass_in_electron_masses": 0.671, "optical_mass_by_axis": {"across c": 0.656, "along c": 0.701}, "unscreened_plasma_energy_eV": 1.67, "states_at_the_fermi_level_per_eV_cm3": 9e+21}}, "band_at_the_fermi_surface": {"slope_over_the_undoped_band's": 0.99, "at_each_pair_of_k_points": [0.98, 0.99, 1.0, 0.99], "with_only_the_seven_nearest_put_down_to_the_array": 0.99, "with_the_array's_own_slowing": 0.95, "weight_kept_percent": 88, "on_the_dopant_percent": 5.4, "mostly_in_its_shell": "d", "on_the_replaced_atom_when_undoped_percent": 2.1}, "scattering_potential_for_holes_eV_ang3": 52.0, "notes": ["This method puts another state lowest at the conduction edge's k-point than the others do, so its edge and its change of gap are that state's."]}, "LAK, a meta-GGA made for gaps and bonding": {"k_mesh": "6×6×6, shifted off Γ", "spin": "It was started with a moment, and lost it.", "outcome": "Each dopant gives 1 free hole to the host's valence band, or 1.4×10²¹ cm⁻³.", "undoped_gap_eV": 2.325, "gap_change_eV": -0.007, "conduction_edge": {"shift_eV": 0.121, "weight_kept_percent": 100, "on_the_dopant_percent": 2.7}, "valence_edge": {"shift_eV": 0.128, "weight_kept_percent": 96, "on_the_dopant_percent": 4.3}, "next_valleys": [{"band": "conduction", "at": "0.21 of the way from Γ to Z", "from_the_edge_when_undoped_eV": 0.137, "change_eV": -0.025}, {"band": "conduction", "at": "R", "from_the_edge_when_undoped_eV": 0.324, "change_eV": -0.026}], "free_holes": {"with_the_dopant": {"fermi_level_below_the_valence_edge_eV": 0.261, "fermi_level_below_the_conduction_edge_eV": 2.579, "optical_mass_in_electron_masses": 0.729, "unscreened_plasma_energy_eV": 1.6}, "undoped_in_a_uniform_background": {"gap_change_eV": 0.048, "fermi_level_below_the_valence_edge_eV": 0.279, "optical_mass_in_electron_masses": 0.735, "unscreened_plasma_energy_eV": 1.6}, "undoped_with_rigid_bands": {"fermi_level_below_the_valence_edge_eV": 0.282, "optical_mass_in_electron_masses": 0.727, "optical_mass_by_axis": {"across c": 0.715, "along c": 0.752}, "unscreened_plasma_energy_eV": 1.61, "states_at_the_fermi_level_per_eV_cm3": 9.7e+21}}, "band_at_the_fermi_surface": {"slope_over_the_undoped_band's": 1.0, "at_each_pair_of_k_points": [0.99, 0.99, 1.01, 1.0], "with_only_the_seven_nearest_put_down_to_the_array": 0.99, "with_the_array's_own_slowing": 0.95, "weight_kept_percent": 87, "on_the_dopant_percent": 5.7, "mostly_in_its_shell": "d", "on_the_replaced_atom_when_undoped_percent": 2.2}, "scattering_potential_for_holes_eV_ang3": 51.0}, "agreement": "The methods agree on the number of free carriers. At the undoped lattice the gap narrows in HSE06, and changes by no more than 0.01 eV in r²SCAN and LAK, and widens in TASK. Against the rigid bands', the optical mass changes by no more than 8% in HSE06, r²SCAN, TASK and LAK."}, "run_times": ["PBEsol relaxation of a doped cell in VASP, 6 runs (64 atoms): 180 to 469 s each on 8 vCPUs (AMD EPYC, Intel Xeon).", "r²SCAN relaxation of a doped cell in VASP, 2 runs (64 atoms): 1,532 to 4,482 s each on 32 vCPUs (AMD EPYC).", "r²SCAN relaxation of a doped cell in VASP, 2 runs (32 atoms): 309 to 310 s each on 16 vCPUs (AMD EPYC, Intel Xeon).", "r²SCAN bands of the doped cell in VASP, 2 runs (32 atoms): 564 to 609 s each on 32 vCPUs (AMD EPYC, Intel Xeon).", "r²SCAN stress of the doped cell in VASP (32 atoms): 1,424 s on 32 vCPUs (Intel Xeon).", "r²SCAN stress of the undoped cell in VASP (32 atoms): 603 s on 32 vCPUs (AMD EPYC).", "r²SCAN bands of the undoped cell in VASP (32 atoms): 377 s on 32 vCPUs (AMD EPYC).", "r²SCAN bands of the undoped cell with carriers in a uniform background in VASP (32 atoms): 465 s on 32 vCPUs (Intel Xeon).", "TASK bands of the doped cell in VASP (32 atoms): 1,031 s on 32 vCPUs (AMD EPYC).", "TASK bands of the undoped cell in VASP (32 atoms): 457 s on 32 vCPUs (Intel Xeon).", "TASK bands of the undoped cell with carriers in a uniform background in VASP (32 atoms): 880 s on 32 vCPUs (Intel Xeon).", "LAK bands of the doped cell in VASP (32 atoms): 1,302 s on 32 vCPUs (Intel Xeon).", "LAK bands of the undoped cell in VASP (32 atoms): 827 s on 32 vCPUs (AMD EPYC).", "LAK bands of the undoped cell with carriers in a uniform background in VASP (32 atoms): 534 s on 32 vCPUs (AMD EPYC).", "HSE06 bands of the doped cell in VASP (32 atoms): 977 s on 32 vCPUs (Intel Xeon).", "HSE06 bands of the undoped cell in VASP (32 atoms): 1,481 s on 32 vCPUs (AMD EPYC).", "HSE06 bands of the undoped cell with carriers in a uniform background in VASP (32 atoms): 920 s on 32 vCPUs (Intel Xeon)."]}